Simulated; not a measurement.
{"formula": "Y3AuIn2", "space_group": "P4/mmm", "property": "plasma frequency and Fermi velocity", "method": {"name": "r²SCAN", "program": "Our DFT code and BoltzTraP2 26.3.1", "known_error": "In our tests on 28 metals, its plasma frequencies missed the measured ones by 13% in the median and were mostly too high, most of all in the magnets Fe and FeSn, at 1.7 and 2.6 times the measured."}, "notes": ["BoltzTraP2 interpolated the bands from 330 irreducible k-points. The sums over the Fermi surface are at 300 K, without spin–orbit coupling. The plasma frequency is Drude's, unscreened. All electrons are taken to have one mean free path λ, which isn't calculated. Correlations that make electrons heavier are left out."], "structure": {"cell": {"a": 3.585, "c": 11.864}, "sites": [["Y", "1a", 0, 0, 0], ["Y", "2g", 0, 0, 0.3504], ["Au", "1d", 0.5, 0.5, 0.5], ["In", "2h", 0.5, 0.5, 0.1748]], "relaxed_in": "r²SCAN", "starting_structure": "a calculated one from the Alexandria database"}, "values": {"plasma_frequency_eV": 3.77, "rms_fermi_velocity_1e5_m_per_s": 5.1, "resistivity_times_mean_free_path_1e-16_ohm_m2": 19.4, "lowest_plasma_frequency_eV": 3.73, "highest_plasma_frequency_eV": 3.83, "resistivity_times_mean_free_path_along_best_axis_1e-16_ohm_m2": 17.8, "resistivity_times_mean_free_path_along_worst_axis_1e-16_ohm_m2": 20.3}, "ground_state": {"method": "r²SCAN", "program": "our DFT code", "energy_above_hull_meV_per_atom": 29, "magnetic_order": "none"}, "repeats": [{"of": "a sum over the Fermi surface", "report": ["Fermi surface at 300 K, on the structure that our DFT code relaxed, by BoltzTraP2 on VASP's bands in r²SCAN without spin–orbit coupling.", "The plasma frequency is 3.74 eV in the ab plane and 3.82 along c, with a root mean square of 3.77. The root-mean-square velocity is 5.15 × 10⁵ m/s. On its own k-mesh and at 300 K, this sum has 0.52 states per eV and atom at the Fermi level.", "With one mean free path for all electrons, the resistivity times that path is 20.3 × 10⁻¹⁶ Ω m² in the ab plane and 18.0 along c, with a harmonic mean of 19.5.", "Each run chooses its own uniform k-mesh, which here has 3,610 points, so part of any difference from another run may be the mesh's."], "run_times": {"this_calculation": ["BoltzTraP2, band interpolation and Boltzmann transport, 3 runs (6 atoms): from 6 s (5 bands, 60 irreducible k-points) to 11 s (6 bands, 330 irreducible k-points) on 4 vCPUs (AMD EPYC), summing to 24 s."]}}], "notes_on_the_results": {"notes": ["The plasma frequency is 3.73 eV in the ab plane and 3.83 along c, with a root mean square of 3.77. On their own k-mesh, these sums have 0.53 states per eV and atom at the Fermi level.", "The resistivity times λ is 20.3 × 10⁻¹⁶ Ω m² in the ab plane and 17.8 along c, with a harmonic mean of 19.4."]}, "run_times": {"this_property": ["Our DFT code, r²SCAN single point with band energies, 2 runs (6 atoms, 288 k-points): 16 s (bands at 60 k-points) and 19 s (bands at 140 k-points) on 4 vCPUs (AMD EPYC).", "Our DFT code, r²SCAN single point with band energies, 3 runs (6 atoms, 288 k-points): from 10 s (bands at 330 k-points) to 12 s (bands at 320 k-points) on 16 vCPUs (AMD EPYC), summing to 34 s.", "BoltzTraP2, band interpolation and Boltzmann transport, 3 runs (6 atoms): from 6 s (5 bands, 60 irreducible k-points) to 9 s (6 bands, 330 irreducible k-points) on 4 vCPUs (AMD EPYC), summing to 23 s.", "Together these used 13 vCPU-minutes."]}}